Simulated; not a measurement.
{"formula": "Y2Cu4GaGe3", "space_group": "P-4m2", "property": "orbital make-up of the electronic states", "method": {"name": "r²SCAN, with Löwdin's projections of the states", "program": "our DFT code", "known_error": "In our tests on 61 crystals, our DFT code and VASP agreed within 0.05 eV on a centre and 1 point on a share nine times in ten, but another choice of orbitals often changes a share by 10 to 60% of itself, and typically moves a centre by 0.1 eV, or by 0.3 for an early metal's d and 0.7 for a metal's p."}, "notes": ["Our DFT code projects the states on free atoms' orbitals, made orthogonal by Löwdin's method, and our own script averages over energy, so counts and shares are approximate.", "A shell's centre is the mean energy of the middle 80% of its filled states, over all its element's atoms, and its marks are the means around their 10% and 90% points. Its count includes its share of the bonds, so a formally empty shell has one too.", "Energies are from the Fermi level, and states are counted down to −12 eV, or −17 for Y 4d, Ga 4s, Ga 4p, Ge 4s and Ge 4p. A shell may have gaps between its marks, so its centre is a mean and needn't be a level. Weight in a distant band can pull a mark far out, and the centre too.", "Densities of states are of both spins, and are converged to about 5%, except beside narrow peaks and in dips. Those at the Fermi level are averaged over about 0.1 eV, so beside a steep edge they take in its tail.", "The rest of the states lies in shells that aren't named, such as most elements' outer s, or in no orbital, as between the atoms. Most metals' empty p shells aren't projected on, so their neighbours' counts and shares take in part of that weight.", "The d shell of Y is wide enough to take in part of the neighbours' states, so its weight in the filled states and at the Fermi level can be too high."], "structure": {"cell": {"a": 4.036, "c": 10.216}, "sites": [["Y", "2g", 0, 0.5, 0.2438], ["Cu", "1a", 0, 0, 0], ["Cu", "1b", 0.5, 0.5, 0], ["Cu", "2g", 0, 0.5, 0.6364], ["Ga", "1c", 0.5, 0.5, 0.5], ["Ge", "1d", 0, 0, 0.5], ["Ge", "2g", 0, 0.5, 0.8665]], "relaxed_in": "r²SCAN", "starting_structure": "a calculated one from the Alexandria database"}, "values": {"filled_shells": {"Y 4d": {"electrons_per_atom": 2.2, "centre_eV": -2.69, "lower_mark_eV": -7.9, "upper_mark_eV": -0.5}, "Cu 3d": {"electrons_per_atom": 9.7, "centre_eV": -3.68, "lower_mark_eV": -4.6, "upper_mark_eV": -2.5}, "Ga 4s": {"electrons_per_atom": 1.2, "centre_eV": -6.84, "lower_mark_eV": -10.6, "upper_mark_eV": -2.0}, "Ga 4p": {"electrons_per_atom": 2.4, "centre_eV": -3.73, "lower_mark_eV": -9.4, "upper_mark_eV": -0.8}, "Ge 4s": {"electrons_per_atom": 1.4, "centre_eV": -9.17, "lower_mark_eV": -10.9, "upper_mark_eV": -3.5}, "Ge 4p": {"electrons_per_atom": 3.3, "centre_eV": -3.38, "lower_mark_eV": -6.1, "upper_mark_eV": -0.8}}, "states_at_the_fermi_level_per_eV_per_atom": 0.31, "mean_states_per_eV_per_atom_in_ranges_from_the_fermi_level": {"−1.5 to 0 eV": 0.41, "−0.3 to 0 eV": 0.29, "0 to 0.3 eV": 0.35, "0 to 1.5 eV": 0.22}, "shares_at_the_fermi_level_percent": {"Ge 4p": 32, "Y 4d": 32, "Cu 3d": 15, "Ga 4p": 8, "Ge 4s": 3, "Ga 4s": 2, "the rest": 8}, "states_at_the_fermi_level_per_eV_per_atom_of_its_element": {"Y 4d": 0.49, "Cu 3d": 0.12, "Ga 4s": 0.072, "Ga 4p": 0.26, "Ge 4s": 0.033, "Ge 4p": 0.33}}, "ground_state": {"method": "r²SCAN", "program": "our DFT code", "energy_above_hull_meV_per_atom": 15, "magnetic_order": "none"}, "notes_on_the_results": {"notes": ["Within 1.5 eV of the Fermi level the density of states, per eV and atom and averaged over about 0.1 eV, is highest (0.58) at the lower end of that range. Within 1.5 eV of the Fermi level it is lowest (0.066) at +1.25 eV."]}, "run_times": {"this_property": ["Our DFT code, r²SCAN single point with density of states (10 atoms, 324 k-points, 1,792-point k-mesh for the density of states): 38 s on 16 vCPUs (AMD EPYC)."]}}